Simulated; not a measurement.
{"formula": "BaPtO2", "space_group": "Cmcm", "property": "Seebeck coefficient against doping and temperature", "of": {"carriers": "holes"}, "method": {"name": "Boltzmann equation at a constant relaxation time, on HSE06's bands with spin–orbit coupling, as our own script fitted them to its levels and r²SCAN's", "program": "The DFT code and BoltzTraP2 26.3.1", "known_error": "In our only tests with gaps over 1 eV in r²SCAN, on three oxides and TiCoSb, whose gaps reach 2.2 eV, it fell short of all 14 measured coefficients, typically by a third."}, "notes": ["BoltzTraP2 interpolated the bands from 357 k-points that symmetry leaves distinct, and misses further points near the edges by about 1 meV.", "Each mass is that of one parabolic band with as many holes and the same conductivity or Seebeck coefficient.", "While one sign of carrier conducts, the coefficient depends on how the relaxation time changes with energy, and not on its length. The second set of values has scattering in proportion to the density of states, which in doped crystals missed measurements by more, nearly always falling short, and sometimes had the wrong sign.", "The highest power factor is sought among the dopings of 10¹⁷ to 10²¹ per cm³ that give the coefficient the carriers' own sign, and leave the Fermi level within 0.5 eV of the gap.", "Doping only moves the Fermi level in the static crystal's bands, which is crude at 10²¹ per cm³. Phonon drag and polarons are left out, and whether the crystal can be so doped or so heated isn't calculated."], "caution": "Some of these results are doubtful; see the notes after them.", "values": {"net_doping_per_cm3": [1e+18, 1e+19, 1e+20, 1e+21], "seebeck_coefficient_microvolt_per_K": {"300 K": [702, 504, 306, 106], "600 K": [744, 545, 346, 141], "900 K": [763, 564, 365, 160]}, "seebeck_coefficient_with_scattering_by_density_of_states_microvolt_per_K": {"300 K": [711, 513, 318, 138], "600 K": [775, 577, 378, 174], "900 K": [794, 595, 396, 189]}, "seebeck_coefficient_by_axis_microvolt_per_K": {"a": {"300 K": [627, 428, 227, 3], "600 K": [658, 459, 259, 39], "900 K": [678, 480, 280, 68]}, "b": {"300 K": [681, 483, 288, 114], "600 K": [760, 562, 364, 172], "900 K": [811, 614, 417, 224]}, "c": {"300 K": [703, 505, 306, 106], "600 K": [744, 546, 347, 141], "900 K": [763, 565, 365, 160]}}, "conductivity_over_relaxation_time_1e18_per_ohm_m_s": {"300 K": [0.031, 0.31, 3.1, 29], "600 K": [0.029, 0.29, 2.9, 28], "900 K": [0.028, 0.28, 2.8, 27]}, "conductivity_over_relaxation_time_by_axis_1e18_per_ohm_m_s": {"a": {"300 K": [0.0012, 0.012, 0.11, 0.5], "600 K": [0.0006, 0.0059, 0.056, 0.32], "900 K": [0.00038, 0.0038, 0.036, 0.23]}, "b": {"300 K": [6.7e-05, 0.00066, 0.0064, 0.055], "600 K": [6.2e-05, 0.00062, 0.0062, 0.063], "900 K": [6.9e-05, 0.00069, 0.0069, 0.074]}, "c": {"300 K": [0.091, 0.91, 9.0, 88], "600 K": [0.087, 0.87, 8.7, 84], "900 K": [0.083, 0.83, 8.3, 81]}}, "fermi_level_below_the_valence_band_top_eV": {"300 K": [-0.16, -0.1, -0.03, 0.05], "600 K": [-0.35, -0.23, -0.11, 0.04], "900 K": [-0.55, -0.37, -0.19, 0.02]}, "conductivity_mass_in_electron_masses": {"300 K": [0.92, 0.92, 0.92, 0.96], "600 K": [0.97, 0.97, 0.97, 1.0], "900 K": [1.0, 1.0, 1.0, 1.0]}, "seebeck_mass_in_electron_masses": {"300 K": [5.0, 5.0, 4.9, 3.8], "600 K": [3.5, 3.5, 3.4, 2.8], "900 K": [2.7, 2.7, 2.6, 2.2]}, "highest_power_factor_over_relaxation_time_1e10_W_per_m_K2_s": {"300 K": 42, "600 K": 61, "900 K": 71}, "doping_at_that_power_factor_per_cm3": {"300 K": 4e+20, "600 K": 6e+20, "900 K": 7e+20}, "seebeck_coefficient_at_that_power_factor_microvolt_per_K": {"300 K": 176, "600 K": 187, "900 K": 188}, "gap_of_these_bands_eV": 1.85}, "structure": {"cell": {"a": 5.78, "b": 9.085, "c": 5.567}, "sites": [["Ba", "4c", 0, 0.345, 0.25], ["Pt", "4a", 0, 0, 0], ["O", "8g", 0.2272, 0.0816, 0.25]], "relaxed_in": "r²SCAN", "starting_structure": "a calculated one from the Alexandria database"}, "ground_state": {"method": "r²SCAN", "program": "dft", "energy_above_hull_meV_per_atom": 75, "magnetic_order": "none"}, "notes_on_the_results": {"notes": ["The bands are r²SCAN's, corrected by a fit to HSE06's own levels at 51 k-points. Near the edges the fit misses a point that is left out of it by about 5 meV, on average.", "The bands have a gap of 1.85 eV, against a gap of 1.06 eV in r²SCAN with spin–orbit coupling.", "Within 0.3 eV of their top, the valence bands have maxima at the zone-boundary point k = (0, 1, 0) (one valley). Here k is in the reciprocal axes of the conventional cell. Valleys with a barrier of under 15 meV between them count as one.", "The values without an axis are for grains of all orientations side by side. It can conduct under 5% as well along a and along b as it does at best, so the coefficient there is of little use.", "The remaining notes are on the crystal's structure and ground state.", "Another structure of this formula, one from our own calculations in space group Cmcm too but with its atoms arranged differently, lies 29 meV per atom below the crystal.", "In our tests on compounds of Rh, Ir, Pd, Pt or Au with oxygen or a halogen, so narrow a gap in r²SCAN was typically 45 to 65% narrower than HSE06's, which may itself be too wide."]}, "run_times": {"this_property": ["r²SCAN+SOC single point with band energies, 4 runs (8 atoms, 60 k-points): from 16 s (bands at 100 k-points) to 38 s (bands at 58 k-points) on 16 vCPUs (Intel Xeon), summing to 93 s.", "r²SCAN+SOC single point with band energies, 2 runs (8 atoms, 60 k-points): 27 s (bands at 12 k-points) and 39 s (bands at 13 k-points) on 4 vCPUs (Intel Xeon).", "Gaussian-process model of a hybrid's correction to the bands, 3 runs: 1 to 2 s each on 4 vCPUs (Intel Xeon), summing to 4 s.", "HSE06+SOC single point with band energies, 2 runs (8 atoms, 36 k-points, light settings): 54 s (bands at 17 k-points) and 97 s (bands at 22 k-points) on 16 vCPUs (Intel Xeon).", "BoltzTraP2, band interpolation and Boltzmann transport (8 atoms, 4 bands, 357 irreducible k-points): 4 s on 4 vCPUs (Intel Xeon).", "BoltzTraP2, band interpolation and search for valleys (8 atoms, 4 bands, 357 irreducible k-points): 3 s on 4 vCPUs (Intel Xeon).", "Together these used 70 vCPU-minutes."]}}